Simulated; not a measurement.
{"formula": "La4IrSn8", "space_group": "Pmm2", "property": "plasma frequency and Fermi velocity", "method": {"name": "r²SCAN", "program": "The DFT code and BoltzTraP2 26.3.1", "known_error": "In our tests on 28 metals, its plasma frequencies missed the measured ones by 13% in the median and were mostly too high, most of all in the magnets Fe and FeSn, at 1.7 and 2.6 times the measured."}, "notes": ["BoltzTraP2 interpolated the bands from 693 irreducible k-points. The sums over the Fermi surface are at 300 K, without spin–orbit coupling. The plasma frequency is Drude's, unscreened. All electrons are taken to have one mean free path λ, which isn't calculated. Correlations that make electrons heavier are left out."], "structure": {"cell": {"a": 4.511, "b": 4.596, "c": 17.924}, "sites": [["La", "1a", 0, 0, 0], ["La", "1b", 0, 0.5, 0.4958], ["La", "1c", 0.5, 0, 0.2057], ["La", "1d", 0.5, 0.5, 0.7112], ["Ir", "1a", 0, 0, 0.7899], ["Sn", "1a", 0, 0, 0.353], ["Sn", "1a", 0, 0, 0.6454], ["Sn", "1b", 0, 0.5, 0.1568], ["Sn", "1b", 0, 0.5, 0.8651], ["Sn", "1c", 0.5, 0, 0.5427], ["Sn", "1c", 0.5, 0, 0.8655], ["Sn", "1d", 0.5, 0.5, 0.0496], ["Sn", "1d", 0.5, 0.5, 0.3486]], "relaxed_in": "r²SCAN", "starting_structure": "a calculated one from the Alexandria database"}, "values": {"plasma_frequency_eV": 3.08, "rms_fermi_velocity_1e5_m_per_s": 4.56, "resistivity_times_mean_free_path_1e-16_ohm_m2": 25.2, "lowest_plasma_frequency_eV": 1.38, "highest_plasma_frequency_eV": 3.86, "resistivity_times_mean_free_path_along_best_axis_1e-16_ohm_m2": 16.3, "resistivity_times_mean_free_path_along_worst_axis_1e-16_ohm_m2": 98.6}, "ground_state": {"method": "r²SCAN", "program": "dft", "energy_above_hull_meV_per_atom": 43, "magnetic_order": "none"}, "notes_on_the_results": {"notes": ["The plasma frequency is 3.86 eV along a, 3.43 along b and 1.38 along c, with a root mean square of 3.08. On their own k-mesh, these sums have 0.50 states per eV and atom at the Fermi level.", "The resistivity times λ is 16.3 × 10⁻¹⁶ Ω m² along a, 21.1 along b and 98.6 along c, with a harmonic mean of 25.2."]}, "run_times": {"this_property": ["r²SCAN single point with band energies, 7 runs (13 atoms, 140 k-points): from 25 s (bands at 48 k-points) to 93 s (bands at 320 k-points) on 16 vCPUs (AMD EPYC), summing to 7.6 min.", "BoltzTraP2, band interpolation and Boltzmann transport, 4 runs (13 atoms, 8 bands): from 3 s (48 irreducible k-points) to 6 s (693 irreducible k-points) on 4 vCPUs (AMD EPYC), summing to 18 s.", "Together these used 2.1 vCPU-hours."]}}